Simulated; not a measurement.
{"material": "amorphous SiO₂/largely crystalline HfO₂ with an oxide layer of 75% Zr and 25% Ce", "family": "dipole layers between amorphous silica and largely crystalline hafnia", "design": {"dopant": "Ce", "codopant": "Zr", "share": 75}, "added_cations_1e14_per_cm2": {"Ce": 1.81, "Zr": 5.44}, "method": "Learned potentials made this structure. NEP89 quenched the two films, and PET-MAD relaxed them, and then, with every mass set to 25 u, melted the middle of the stack at 5000 K, held it at 3200 K for 4.5 ps, cooled it to 1400 K in 9 ps and then to 100 K, and relaxed it. r²SCAN at 500 eV (PAW, Γ point, dipole correction) then relaxed it for up to 12 steps, towards 0.12 eV/Å. Atoms tagged 0 stayed where the potentials put them, and those tagged 2 moved as one body. The undoped stacks' and crystalline oxides' values were calculated beforehand in the DFT code, with the same PAW files. A threshold shift is the vacuum step of a blank, which is the same stack with a layer of HfO₂, less this stack's.", "check_against_measurements": "This method missed its check: for six elements, differences between mean shifts were 0.32 V off, where 0.25 was allowed and predicting no change gives 0.44. That supports a large change's direction, and not its size. The other quantities are unchecked. No measured shift was compared for Ce. No measured shift was compared for Zr.", "limits": "There is no silicon channel, gate metal or fixed charge, and the layer was put at the interface by hand. The potentials have no explicit long-range electrostatics. PET-MAD's energies favour large dipoles more than r²SCAN's do, so it probably exaggerates differences between layers. The slab's free faces can set its gap. The melt's height is fixed by an assumed volume for each oxide, which the added thickness mostly repeats.", "note": "This is one small glass. Its step scatters from glass to glass by 0.6 to 1.2 V, depending on the layer, so only the mean of many is a prediction. A state's shares are as the DFT code divides it among the atoms, and another division would give other shares.", "zero_of_the_shifts": "The blank only adds HfO₂ to HfO₂, which should shift nothing, yet its vacuum step lies 0.26 ± 0.05 V from that of the stack with no layer, for an unknown cause. So the zero of these shifts is unsure by about that much, and those from the blank were mostly more negative than the measured ones.", "threshold_shift_of_all_cells_V": {"mean": -0.289, "standard_error": 0.06, "cells": 124, "mean_from_the_stack_with_no_layer": -0.02}, "r2SCAN": {"vacuum_step_hafnia_less_silica_eV": -0.583, "slab_gap_eV": 1.64, "highest_filled_state_shares": {"Si": 0.0, "O": 0.95, "Hf": 0.05, "Zr": 0.0, "Ce": 0.0}, "lowest_empty_state_shares": {"Si": 0.0, "O": 0.04, "Hf": 0.0, "Zr": 0.0, "Ce": 0.96}, "threshold_shift_V": -0.81, "largest_force_left_eV_per_angstrom": 0.07, "dopants": {"Ce": {"effective_coordination_number": 4.84, "oxygen_bond_angstrom": 2.225, "share_of_its_oxygens_on_Si": 0.42, "share_of_its_oxygens_on_Hf": 0.08}, "Zr": {"effective_coordination_number": 5.04, "oxygen_bond_angstrom": 2.07, "share_of_its_oxygens_on_Si": 0.26, "share_of_its_oxygens_on_Hf": 0.43}}, "Si_O_Si_bridges": 44, "oxygens_on_one_Si": 8, "O_O_bonds": 0}, "structure_from_the_learned_potentials": {"cell_angstrom": [10.5, 10.5, 29.0], "elements": "Si O O O O O O O O O Si Si O Si O O O O O Si O O Si Si Si O O Si O O O O O Si Si Si Si O O O Si O Si O O Si O Si O O O O O O O Si Si O O Si O Si Si O O Si O O O O O Si Hf Hf O Hf Hf O O O Hf O Hf O O O O O O O O O O O Hf Hf O O O O O O O O O O O Hf O O O Hf O Hf Hf O Hf O O Hf O Hf Hf O O Hf O O Hf O O Hf Hf O Hf O O O Hf O Hf O O Hf Zr O O O O O O O Ce O Zr O O O Zr O Zr Zr Ce O Zr O O O", "tags": "010010000000111110100001100110100011110101010110101010110010011000011110111212122212222222211122112221121221121212111212122211122111212111121221111111111111111111111111", "positions_angstrom": [[1.001, 0.464, 6.222], [0.438, 10.045, 10.518], [0.733, 9.462, 5.595], [10.414, 1.648, 5.88], [2.157, 1.296, 11.424], [9.079, 9.995, 8.559], [3.467, 5.588, 7.434], [7.79, 6.24, 5.234], [2.524, 7.428, 5.609], [0.857, 7.606, 7.547], [3.625, 1.691, 6.685], [9.263, 5.832, 5.816], [9.979, 1.624, 12.005], [3.683, 1.786, 11.711], [6.247, 5.277, 11.675], [9.879, 4.127, 10.971], [5.697, 7.781, 12.139], [1.061, 4.887, 7.783], [2.706, 3.504, 14.718], [0.24, 6.236, 8.176], [2.949, 3.075, 7.172], [9.174, 3.035, 7.913], [0.988, 7.881, 5.944], [7.092, 5.91, 10.445], [3.0, 4.573, 11.29], [4.939, 6.402, 5.285], [7.831, 2.153, 5.856], [3.781, 2.308, 14.702], [0.187, 6.338, 9.798], [4.55, 7.909, 7.366], [4.587, 1.353, 10.425], [6.599, 3.22, 7.913], [0.977, 0.293, 7.827], [2.572, 4.368, 8.046], [9.613, 2.559, 10.729], [10.469, 0.238, 9.096], [9.973, 5.75, 11.139], [7.394, 9.127, 10.458], [10.41, 6.859, 5.224], [6.002, 10.31, 12.349], [3.802, 6.824, 6.401], [8.07, 2.446, 10.208], [9.294, 2.764, 6.29], [7.75, 4.874, 9.431], [5.089, 1.95, 6.018], [5.942, 9.143, 11.253], [2.778, 4.367, 9.668], [7.906, 3.385, 8.89], [3.978, 3.37, 11.734], [3.947, 0.714, 7.919], [3.909, 1.377, 13.293], [9.305, 6.053, 7.441], [10.481, 1.806, 9.582], [6.349, 5.993, 7.396], [1.71, 4.424, 12.225], [5.166, 6.257, 12.439], [7.565, 9.588, 8.889], [6.233, 4.165, 5.459], [10.492, 6.211, 12.606], [6.339, 5.727, 5.789], [6.504, 0.295, 8.664], [4.928, 0.343, 9.196], [0.782, 0.52, 11.813], [2.498, 0.951, 5.774], [7.126, 8.416, 7.87], [6.422, 2.822, 6.326], [9.533, 4.225, 5.564], [8.469, 6.522, 11.137], [6.042, 6.889, 9.666], [3.74, 5.975, 11.717], [4.839, 9.397, 10.02], [5.906, 7.376, 8.101], [1.842, 2.83, 19.614], [8.79, 2.58, 19.684], [6.934, 1.72, 19.891], [8.775, 7.044, 23.348], [5.309, 8.181, 19.567], [1.771, 8.298, 21.763], [3.662, 1.173, 15.853], [1.774, 0.323, 21.958], [3.524, 9.71, 22.247], [5.274, 8.298, 21.765], [7.065, 5.428, 18.411], [0.027, 5.894, 23.771], [3.524, 3.087, 23.718], [8.774, 5.571, 21.961], [0.024, 8.334, 23.72], [5.272, 3.048, 21.762], [7.02, 3.086, 23.717], [7.023, 8.336, 23.722], [3.525, 0.647, 23.772], [10.07, 8.701, 17.646], [3.47, 4.228, 20.13], [2.049, 9.373, 17.869], [3.524, 4.459, 22.247], [0.024, 9.709, 22.249], [1.912, 4.209, 18.068], [10.462, 3.045, 14.402], [0.025, 3.086, 23.716], [7.023, 0.647, 23.776], [1.774, 3.049, 21.762], [6.986, 9.515, 20.143], [0.077, 4.229, 20.029], [3.525, 5.896, 23.774], [3.585, 6.977, 19.658], [8.773, 8.298, 21.765], [5.276, 0.323, 21.957], [0.213, 0.219, 18.219], [5.149, 4.401, 18.244], [5.273, 5.573, 21.958], [8.998, 6.38, 18.534], [7.024, 9.709, 22.251], [3.546, 1.687, 19.628], [1.776, 7.043, 23.345], [5.233, 2.909, 19.622], [8.382, 9.965, 14.148], [6.786, 0.276, 18.39], [8.773, 0.322, 21.962], [3.15, 6.766, 16.49], [5.275, 1.794, 23.345], [6.965, 6.96, 19.849], [8.774, 1.794, 23.347], [5.273, 7.044, 23.347], [7.022, 5.897, 23.771], [5.356, 1.683, 17.926], [3.598, 0.601, 17.801], [3.53, 9.45, 20.185], [0.025, 0.646, 23.772], [1.775, 1.796, 23.345], [0.532, 5.623, 16.081], [0.07, 9.296, 20.02], [1.97, 8.323, 19.682], [7.022, 4.46, 22.247], [0.141, 1.641, 19.838], [0.025, 4.46, 22.246], [1.728, 1.496, 17.909], [7.055, 4.21, 20.055], [6.957, 5.042, 16.376], [8.642, 8.173, 19.483], [1.777, 5.574, 21.955], [10.466, 5.02, 18.112], [3.52, 8.337, 23.717], [8.773, 3.048, 21.763], [3.498, 5.561, 18.256], [1.079, 4.511, 14.172], [5.3, 2.889, 14.754], [10.227, 8.03, 15.132], [5.024, 9.627, 18.16], [5.037, 9.013, 15.101], [7.589, 8.817, 17.918], [1.233, 6.75, 18.49], [7.117, 0.19, 16.326], [8.749, 7.302, 13.624], [5.272, 5.977, 14.041], [1.161, 7.571, 16.571], [7.425, 7.681, 15.364], [8.83, 3.798, 18.058], [8.182, 5.37, 13.825], [9.698, 1.117, 14.326], [10.09, 0.384, 16.152], [6.981, 4.04, 14.74], [5.379, 7.266, 15.747], [6.188, 0.361, 14.429], [8.781, 0.821, 18.451], [8.652, 9.211, 16.192], [7.876, 2.206, 14.402], [0.673, 10.472, 13.301], [5.467, 6.865, 17.812]]}, "structure_after_r2SCAN": {"cell_angstrom": [10.5, 10.5, 29.0], "elements": "Si O O O O O O O O O Si Si O Si O O O O O Si O O Si Si Si O O Si O O O O O Si Si Si Si O O O Si O Si O O Si O Si O O O O O O O Si Si O O Si O Si Si O O Si O O O O O Si Hf Hf O Hf Hf O O O Hf O Hf O O O O O O O O O O O Hf Hf O O O O O O O O O O O Hf O O O Hf O Hf Hf O Hf O O Hf O Hf Hf O O Hf O O Hf O O Hf Hf O Hf O O O Hf O Hf O O Hf Zr O O O O O O O Ce O Zr O O O Zr O Zr Zr Ce O Zr O O O", "tags": "010010000000111110100001100110100011110101010110101010110010011000011110111212122212222222211122112221121221121212111212122211122111212111121221111111111111111111111111", "positions_angstrom": [[1.001, 0.464, 6.222], [0.461, 10.041, 10.49], [0.733, 9.462, 5.595], [10.414, 1.648, 5.88], [2.171, 1.349, 11.308], [9.079, 9.995, 8.559], [3.467, 5.588, 7.434], [7.79, 6.24, 5.234], [2.524, 7.428, 5.609], [0.857, 7.606, 7.547], [3.625, 1.691, 6.685], [9.263, 5.832, 5.816], [10.021, 1.632, 11.948], [3.699, 1.805, 11.636], [6.259, 5.254, 11.594], [9.881, 4.128, 10.916], [5.696, 7.771, 12.073], [1.061, 4.887, 7.783], [2.696, 3.463, 14.604], [0.24, 6.236, 8.176], [2.949, 3.075, 7.172], [9.174, 3.035, 7.913], [0.988, 7.881, 5.944], [7.122, 5.909, 10.394], [3.014, 4.567, 11.243], [4.939, 6.402, 5.285], [7.831, 2.153, 5.856], [3.783, 2.286, 14.596], [0.225, 6.354, 9.785], [4.55, 7.909, 7.366], [4.614, 1.37, 10.371], [6.599, 3.22, 7.913], [0.977, 0.293, 7.827], [2.572, 4.368, 8.046], [9.622, 2.563, 10.691], [10.469, 0.233, 9.085], [10.002, 5.74, 11.101], [7.401, 9.098, 10.439], [10.41, 6.859, 5.224], [5.981, 10.329, 12.23], [3.802, 6.824, 6.401], [8.066, 2.45, 10.209], [9.294, 2.764, 6.29], [7.774, 4.883, 9.381], [5.089, 1.95, 6.018], [5.929, 9.13, 11.194], [2.805, 4.33, 9.638], [7.906, 3.385, 8.89], [4.015, 3.386, 11.692], [3.947, 0.714, 7.919], [3.91, 1.35, 13.188], [9.305, 6.053, 7.441], [10.47, 1.802, 9.543], [6.349, 5.993, 7.396], [1.704, 4.408, 12.121], [5.173, 6.243, 12.334], [7.565, 9.588, 8.889], [6.233, 4.165, 5.459], [10.534, 6.215, 12.548], [6.339, 5.727, 5.789], [6.504, 0.295, 8.664], [4.931, 0.336, 9.173], [0.839, 0.539, 11.756], [2.498, 0.951, 5.774], [7.126, 8.416, 7.87], [6.422, 2.822, 6.326], [9.533, 4.225, 5.564], [8.5, 6.526, 11.056], [6.044, 6.886, 9.653], [3.743, 5.984, 11.627], [4.831, 9.375, 9.961], [5.906, 7.376, 8.101], [1.874, 2.824, 19.321], [8.821, 2.57, 19.397], [6.971, 1.709, 19.626], [8.825, 7.046, 23.034], [5.374, 8.143, 19.282], [1.822, 8.3, 21.45], [3.691, 1.11, 15.696], [1.825, 0.326, 21.645], [3.574, 9.713, 21.934], [5.324, 8.301, 21.452], [7.124, 5.411, 18.13], [0.077, 5.896, 23.458], [3.574, 3.09, 23.405], [8.824, 5.574, 21.648], [0.074, 8.336, 23.407], [5.323, 3.05, 21.449], [7.07, 3.088, 23.404], [7.074, 8.339, 23.41], [3.576, 0.65, 23.458], [10.101, 8.68, 17.414], [3.51, 4.248, 19.807], [2.08, 9.313, 17.564], [3.574, 4.461, 21.934], [0.074, 9.711, 21.936], [1.95, 4.186, 17.756], [10.409, 3.073, 14.335], [0.075, 3.088, 23.403], [7.073, 0.649, 23.463], [1.825, 3.051, 21.449], [7.03, 9.49, 19.849], [0.132, 4.239, 19.728], [3.575, 5.899, 23.461], [3.638, 6.97, 19.366], [8.823, 8.301, 21.452], [5.326, 0.325, 21.644], [0.243, 0.203, 18.002], [5.194, 4.367, 17.928], [5.323, 5.575, 21.645], [9.047, 6.36, 18.244], [7.074, 9.711, 21.938], [3.586, 1.694, 19.399], [1.826, 7.046, 23.032], [5.28, 2.895, 19.328], [8.413, 9.969, 13.946], [6.824, 0.259, 18.145], [8.823, 0.324, 21.649], [3.214, 6.8, 16.214], [5.325, 1.796, 23.032], [7.026, 6.931, 19.575], [8.824, 1.797, 23.034], [5.324, 7.046, 23.034], [7.073, 5.9, 23.458], [5.374, 1.628, 17.686], [3.63, 0.521, 17.649], [3.559, 9.478, 19.836], [0.075, 0.649, 23.459], [1.825, 1.798, 23.032], [0.568, 5.65, 15.827], [0.135, 9.292, 19.739], [2.027, 8.285, 19.399], [7.073, 4.462, 21.934], [0.173, 1.649, 19.576], [0.075, 4.462, 21.933], [1.778, 1.446, 17.689], [7.108, 4.189, 19.746], [7.03, 5.04, 16.108], [8.692, 8.142, 19.202], [1.827, 5.576, 21.642], [10.5, 5.007, 17.821], [3.57, 8.34, 23.404], [8.823, 3.05, 21.45], [3.538, 5.514, 17.994], [1.071, 4.507, 14.08], [5.3, 2.876, 14.625], [10.261, 8.052, 14.914], [5.096, 9.559, 17.851], [5.086, 9.049, 14.885], [7.608, 8.77, 17.649], [1.289, 6.728, 18.204], [7.218, 0.234, 16.118], [8.76, 7.35, 13.462], [5.285, 5.94, 13.92], [1.222, 7.618, 16.325], [7.456, 7.685, 15.142], [8.889, 3.766, 17.756], [8.193, 5.376, 13.581], [9.687, 1.146, 14.178], [10.118, 0.38, 15.967], [6.981, 4.062, 14.47], [5.36, 7.299, 15.56], [6.18, 0.421, 14.286], [8.817, 0.782, 18.229], [8.694, 9.217, 15.982], [7.844, 2.21, 14.132], [0.751, 10.51, 13.243], [5.518, 6.823, 17.564]]}, "run_times": ["melt and quench of 2 cells with the learned potential PET-MAD, 64 runs (168 atoms): 2,177 to 7,781 s each on 4 vCPUs (AMD EPYC, Intel Xeon).", "r²SCAN relaxation, 128 runs (168 atoms): 385 to 3,536 s each on 16 vCPUs (AMD EPYC, Intel Xeon).", "HSE06 single point, 4 runs (168 atoms): 550 to 2,776 s each on 16 vCPUs (AMD EPYC, Intel Xeon)."]}